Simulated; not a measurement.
{"formula": "K2NpSbO6", "space_group": "Fm-3m", "property": "band gap", "method": {"name": "HSE06, without phonons or spin–orbit coupling", "program": "dft", "known_error": "We have no test on such magnets, and in our tests on four magnetic dioxides of actinides HSE06 missed the measured gap by 0.3 eV on average."}, "notes": ["The least direct gap is taken within one spin.", "Spin–orbit coupling, which is left out, splits a partly filled f shell, and may change this gap markedly.", "The remaining notes are on the crystal's structure and ground state.", "A partly filled 5f shell has several states in r²SCAN, and a calculation can end in one that is up to 0.1 eV per atom above the lowest, with another gap and another ranking of the magnetic orders.", "The ground state's moments on neptunium are the spins alone, without the orbital moments that spin–orbit coupling brings. The real moments on neptunium, and their order, may be quite different, or they may vanish.", "r²SCAN puts the filled 5f levels of neptunium too high and the empty ones too low, so the real gap may be much wider than r²SCAN's, as it was by 1.5 to 2 eV in our tests of three dioxides.", "r²SCAN can choose the wrong magnetic order, or give one to a crystal that really has none."], "caution": "Some of these results are doubtful; see the notes after them.", "values": {"band_gap_eV": 2.1, "gap_type": "indirect", "least_direct_gap_eV": 2.55, "least_direct_gap_at": "L", "band_gap_with_spin_orbit_eV": null}, "structure": {"cell": {"a": 8.259}, "sites": [["K", "8c", 0.25, 0.25, 0.25], ["Np", "4a", 0, 0, 0], ["Sb", "4b", 0.5, 0.5, 0.5], ["O", "24e", 0.2587, 0, 0]], "relaxed_in": "r²SCAN", "starting_structure": "a calculated one from the Alexandria database"}, "ground_state": {"method": "r²SCAN", "program": "dft", "energy_above_hull_meV_per_atom": 15, "band_gap_eV": 0.31, "band_gap_with_spin_orbit_eV": 0.3, "magnetic_order": "ferromagnetic", "kind_of_order_is_decided_in_this_method": false}, "notes_on_the_results": {"notes": ["Both edges belong to the majority spin.", "HSE06's state is the lower of two that were found with the d or f orbitals filled differently, by 68 meV per atom.", "HSE06 with spin–orbit coupling isn't set up here for magnets. The change that the coupling makes in r²SCAN would leave a gap of 2.09 eV, but what it does to this partly filled shell there needn't hold in HSE06.", "The remaining notes are on the crystal's structure and ground state.", "A distortion to a lower symmetry strains the crystal by up to 0.4%, which is averaged out in the structure that is given.", "A run with spin–orbit coupling can settle in several states, so it was started both afresh and from the saved density of a run without the coupling. The start from the density gives the values with the coupling, since it ended 19 meV per Np atom below the fresh start, which had a gap of 0.40 eV. These starts can't rule out a still lower state. Each run that read the density was on the DFT code, and its time includes a repeat of the run that saved it."]}, "run_times": {"this_property": ["HSE06 single point, 2 runs (10 atoms, 4×4×4 k-mesh, spin-polarised): 49 s to 4.5 min each on 16 vCPUs (Intel Xeon).", "PBEsol+U single point, 2 runs (10 atoms, 16 k-points, spin-polarised): 5 to 6 s each on 4 vCPUs (Intel Xeon).", "PBEsol+U search for the lowest filling of the orbitals (10 atoms, 16 k-points, spin-polarised, light settings): 71 s on 4 vCPUs (Intel Xeon).", "HSE06 single point, with its SCF unconverged (10 atoms, 4×4×4 k-mesh, spin-polarised): 48 s on 16 vCPUs (Intel Xeon).", "Together these used 1.7 vCPU-hours."]}}